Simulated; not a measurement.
{"formula": "Ca6PoSe5", "space_group": "C2/m", "property": "refractive index and optical absorption", "method": {"name": "r²SCAN with spin–orbit coupling, by independent particles, with the shift that would give HSE06's gap without the coupling, and without excitons, local fields or phonons", "program": "dft", "known_error": "In our tests it missed 15 measured gaps of compounds of Tl, Pb or Bi by 0.4 eV on average, mostly too low, and eight refractive indices were 4% too high."}, "notes": ["Each transition is smeared by 0.1 eV, which limits how well an onset is placed.", "The remaining notes are on the crystal's structure and ground state.", "Nearly all the compounds of Po from which the hull is built are copies of like elements' compounds, so a missing competing phase is likelier than usual.", "Without spin–orbit coupling, the gap in r²SCAN+rVV10 of a compound of Pb, Bi or Po can be far wider than the real one, as it is in PbTe and Bi₂Te₃.", "With spin–orbit coupling a gap in r²SCAN+rVV10 is usually too narrow, so it needn't be nearer the real one than the gap without."], "structure": {"cell": {"a": 7.368, "b": 12.753, "c": 7.359, "beta": 109.52}, "sites": [["Ca", "4i", 0.2621, 0, 0.7425], ["Ca", "8j", 0.2402, 0.3257, 0.7439], ["Po", "2a", 0, 0, 0], ["Se", "2d", 0, 0.5, 0.5], ["Se", "4g", 0, 0.3334, 0], ["Se", "4h", 0, 0.1644, 0.5]], "relaxed_in": "r²SCAN+rVV10", "starting_structure": "a guess, made by putting other elements into another crystal's structure, with its cell estimated from like compounds, by learned potentials and a fit to DFT's volumes"}, "values": {"refractive_index_at_long_wavelengths": 2.32, "electronic_permittivity": 5.39, "refractive_index_at_589_nm": 2.47, "birefringence_at_long_wavelengths": 0.001, "birefringence_at_589_nm": 0.001, "abbe_number": null, "onset_of_direct_absorption_at_1_per_μm_eV": 2.82, "onset_above_band_gap_eV": 0.57, "onset_of_direct_absorption_at_10_per_μm_eV": 3.77, "direct_absorption_at_589_nm_per_μm": 0, "efficiency_of_an_ideal_solar_cell_0.5_μm_thick_by_direct_absorption_percent": 5.4}, "ground_state": {"method": "r²SCAN+rVV10", "program": "dft", "energy_above_hull_meV_per_atom": 27, "magnetic_order": "none"}, "notes_on_the_results": {"notes": ["Every transition is moved up by 0.44 eV, which without the coupling would make the least direct gap 3.15 eV, as in HSE06. The coupling narrows r²SCAN's least direct gap by 0.41 eV, to 2.30 eV, which the shift makes 2.74 eV. It narrows r²SCAN's band gap by 0.37 eV, and the same change turns the 2.62 eV in HSE06 into 2.25 eV.", "Some polarisation reaches 1 per μm at 2.77 eV, and at 2.93 eV all of them do, a spread of 0.15 eV. The first polarisation lies nearly perpendicular to the ab plane and the last along b, 90° apart.", "Up to 10 eV, the mean ε₂, smoothed by 0.1 eV, has a peak of 7.9 at 6.1 eV.", "The mean index rises by 0.1377 from 656 to 486 nm, for an Abbe number of 10.7, which doesn't count, since the crystal absorbs at or near those wavelengths.", "Sunlight (AM1.5G) offers 9.8 mA/cm² above the band gap of 2.25 eV, of which a film 500 nm thick on a mirror, with no reflection at its front, absorbs 3.0 by direct transitions. With only the radiative loss of a perfect absorber with that gap, a film's efficiency would be 5.4%. With so indirect a gap a real film also absorbs with a phonon's help, as silicon does, and could be far more efficient.", "Without the coupling, by the same functional and shift, absorption would reach 1 per μm at 3.23 eV, which is 0.61 eV above its band gap of 2.62 eV; the spread between polarisations would be 0.21 eV; the index at 589 nm would be 2.44; the Abbe number would be 13.0; a film's efficiency would be 2.1%."]}, "run_times": {"this_property": ["r²SCAN single point, 2 runs (12 atoms): 17 s (3×3×3 k-mesh) and 56 s (5×5×5 k-mesh) on 4 vCPUs (Intel Xeon).", "r²SCAN single point with band energies (12 atoms, 3×3×3 k-mesh, bands at 84 k-points): 32 s on 16 vCPUs (Intel Xeon).", "r²SCAN single point with band energies (12 atoms, 3×3×3 k-mesh, bands at 33 k-points): 40 s on 4 vCPUs (Intel Xeon).", "HSE06 single point with band energies, 2 runs (12 atoms, 3×3×3 k-mesh): 32 s (bands at 1 k-point) and 60 s (bands at 3 k-points) on 16 vCPUs (Intel Xeon).", "r²SCAN+SOC single point with band energies (12 atoms, 3×3×3 k-mesh, with a search for the band edges over many further k-points): 11 min on 16 vCPUs (Intel Xeon).", "r²SCAN+SOC single point with independent-particle optics (12 atoms, 5×5×5 k-mesh, 10×10×10 k-mesh for the optics, 178 empty bands): 38 min on 32 vCPUs (Intel Xeon).", "r²SCAN single point with independent-particle optics (12 atoms, 5×5×5 k-mesh, 10×10×10 k-mesh for the optics, 89 empty bands): 7.5 min on 16 vCPUs (Intel Xeon).", "r²SCAN single point with independent-particle optics (12 atoms, 60 k-points, 89 empty bands, k·p interpolation between the k-points): 24 min on 4 vCPUs (Intel Xeon).", "Together these used 27 vCPU-hours."]}}